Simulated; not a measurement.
{"material": "amorphous Si₆₃Al₁₆B₁₄Zr₇ oxide", "nominal_atomic_percent": {"Al": 5.61, "B": 4.91, "O": 64.91, "Si": 22.11, "Zr": 2.46}, "how_its_cells_were_made": "The learned potential PET-MAD-S 1.6 cooled 6 melts of about 99 atoms (starting temperature 4000 to 4500 K) at 110 to 120 K/ps, with its pressure corrected to DFT's, to 45% of their starting temperature, and then to 300 K in a few ps. VASP, in r²SCAN+rVV10 without spin, then relaxed each glass's atoms and volume at 0 K. Springs kept the hot anions from pairing. So fast a quench leaves more disorder than a real glass has, and the composition may really crystallise or unmix.", "caution": "Some of these results are doubtful; see the notes after them.", "cells": 6, "density": {"method": "The volume that VASP's r²SCAN+rVV10 gave after the learned potential's quench.", "known_error": "It was 4% from the measured density (root mean square) in 45 oxide glasses and dense films.", "g_per_cm3": 2.4}, "thermal_conductivity": {"method": "Calculated by the harmonic theory of Allen and Feldman, in r²SCAN+rVV10 without spin, by our plane-wave PAW DFT code. That relaxed each cell's atoms again at its volume, to 0.003 eV/Å, and found its force constants by perturbation theory, at 500 eV and Γ. They were interpolated to 4×4×4 wavevectors, with the long-ranged forces of the Born charges. A mode's diffusivity sums its couplings to the others by the heat flux, and we gave that sum's delta function a Gaussian's standard deviation of 1.5 to 1.6 meV, which is four spacings of the lower half of the modes. The modes have Bose–Einstein statistics, and the structure is frozen at every temperature. Anharmonicity, the long free paths of sound waves, any electrons' heat and a film's interfaces are left out.", "known_error": "It usually reads low, and it failed its check on films. For about 55 bulk oxide glasses at room temperature, it gave a median 0.8 of the measured value, and 0.65 to 1.1 for eight in ten. About a quarter of those were measured as diffusivities, which we multiplied by our own heat capacities. For 19 oxide and nitride films the median was 0.8 too, but that range was 0.5 to 1.6, and it predicted the changes between one laboratory's films no better than assuming none. In–Zn and In–Ga–Zn oxides read 0.45 to 0.75, and no oxide of Hf or Zr could be checked. Other temperatures are nearly unchecked, and the cold values can be much lower still, as Si₃N₄'s was at 100 K.", "numerical_tests": "In tests on three to fourteen oxide cells each, other k-points, a higher cutoff or HSE06 moved the value at 300 K by under 2%. Twice the atoms moved Al₂O₃'s by 2%, and SiO₂'s by −1 ± 8%. VASP's force constants, with our own sum, agreed within 3% in two cells.", "at_300_k_w_per_m_k": 0.778, "its_standard_error_over_the_cells": 0.03, "by_cell_at_300_k_w_per_m_k": {"1": 0.865, "2": 0.701, "3": 0.778, "4": 0.715, "5": 0.845, "6": 0.766}, "thermal_diffusivity_at_300_k_mm2_per_s": 0.453, "by_temperature_w_per_m_k": {"100 K": 0.4, "150 K": 0.546, "200 K": 0.648, "250 K": 0.722, "300 K": 0.778, "400 K": 0.856, "500 K": 0.906, "600 K": 0.938}}, "minimum_thermal_conductivity": {"method": "Cahill and Pohl's formula, for comparison, with the speeds of sound from Voigt's averages of VASP's r²SCAN+rVV10 elastic constants. For those a learned potential proposed how the ions follow a strain.", "known_error": "For about 75 oxides and nitrides, the value at 300 K was a median 1.0 times the measured one, and 0.7 to 1.6 for eight in ten. Such cells' Young's moduli average about a fifth under the measured ones, so the speeds are probably a tenth low.", "longitudinal_and_transverse_speeds_km_per_s": [5.24, 3.08], "at_300_k_w_per_m_k": 0.95, "at_high_temperature_w_per_m_k": 1.1}, "thermodynamics": {"method": "Our harmonic sums over the same r²SCAN+rVV10 modes of our DFT code, at constant volume.", "known_error": "They weren't checked against measurements. They leave out anharmonicity, expansion, the glass transition and the configurational entropy.", "heat_capacity_j_per_g_k": {"100 K": 0.265, "150 K": 0.408, "200 K": 0.529, "250 K": 0.63, "300 K": 0.715, "400 K": 0.846, "500 K": 0.935, "600 K": 0.996}, "vibrational_entropy_at_300_k_j_per_k_and_mole_of_atoms": 14.7, "zero_point_energy_mev_per_atom": 103.0}, "vibrations": {"method": "Our sums over the same harmonic r²SCAN+rVV10 modes and Allen–Feldman diffusivities of our DFT code, with the cells pooled. A participation ratio is 1 where all atoms share a mode's energy equally.", "known_error": "They weren't checked against measurements. In four cells of various glasses, VASP's wavenumbers agreed within about 5 cm⁻¹ (root mean square). So small a cell describes the lowest band poorly, and overstates a localised mode's participation ratio.", "columns": ["per cent of the modes", "their mean diffusivity in mm²/s", "per cent of the conductivity at 300 K", "their mean participation ratio at Γ", "per cent of the infrared intensity at Γ, by the Born charges of every cell"], "by_wavenumber_per_cm": {"0 to 100": [6.7, 0.825, 20.2, 0.42, 0.1], "100 to 200": [12.2, 0.648, 27.7, 0.46, 0.5], "200 to 300": [11.9, 0.497, 19.4, 0.45, 1.5], "300 to 400": [12.6, 0.382, 14.1, 0.45, 4.6], "400 to 500": [10.3, 0.291, 7.7, 0.42, 8.0], "500 to 600": [6.6, 0.242, 3.4, 0.34, 4.4], "600 to 700": [6.5, 0.243, 2.7, 0.27, 4.7], "700 to 800": [6.5, 0.241, 2.1, 0.29, 5.5], "800 to 900": [5.4, 0.123, 0.8, 0.17, 7.9], "900 to 1000": [3.9, 0.1, 0.3, 0.11, 12.1], "1000 to 1100": [6.8, 0.172, 0.7, 0.16, 22.6], "1100 to 1200": [6.4, 0.237, 0.7, 0.17, 13.9], "1200 to 1300": [1.9, 0.169, 0.1, 0.06, 4.2], "1300 to 1400": [1.2, 0.131, 0.0, 0.04, 4.9], "1400 to 1500": [0.8, 0.14, 0.0, 0.04, 3.6], "1500 to 1600": [0.3, 0.059, 0.0, 0.02, 1.3], "2000 to 2100": [0.1, 0.008, 0.0, 0.02, 0.3]}}, "dielectric_response": {"method": "Perturbation theory in r²SCAN+rVV10 by our DFT code, on a shifted 2×2×2 mesh, with the ions' part from the harmonic modes at Γ. One soft mode can dominate that part in a cell, so these are medians over every cell.", "known_error": "These weren't themselves checked against measurements. In 356 oxide cells both constants were a median 2% above those of a method in VASP, whose static constant erred by about 25% against measured oxides. That one was 1.6 to 1.8 times too high for five of nine films with much La or Zr, and only 0.4 to 0.6 of the four highest measured constants, those of Nb₂O₅, SrTa₂O₆, LaLuO₃ and a bismuth borate.", "electronic_dielectric_constant": 2.28, "static_dielectric_constant": 4.46, "mean_born_charges_e": {"Al": 2.66, "B": 2.18, "O": -1.64, "Si": 3.23, "Zr": 4.04}}, "notes_on_the_results": {"caution": ["In these cells, as last relaxed in r²SCAN+rVV10 by our DFT code, boron has only two neighbours within 2 Å at 1 of 29 sites. The learned potential's fast quench often leaves such atoms, which a real glass needn't have. In r²SCAN+rVV10, cells with them typically have a harmonic mode at 1,800 to 2,100 cm⁻¹, which cells without them lack."]}, "run_times": ["r²SCAN+rVV10 relaxation, perturbation theory with a field and Allen–Feldman sums in our DFT code, 6 runs (97 to 102 atoms): 387 to 484 s each on 16 vCPUs (AMD EPYC)."]}